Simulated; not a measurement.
{"formula": "Cs2K3NiAs2", "space_group": "P6_3/mmc", "property": "Bader charges", "method": {"name": "r²SCAN+rVV10, with Bader's analysis of the density", "program": "our DFT code", "known_error": "In our tests on over 100 crystals, our DFT code's and VASP's mean charges of an element differed by 0.01 e in the median, and by about 0.3 e at most, in perchlorates, where our DFT code's match a calculation with all the electrons."}, "notes": ["A Bader charge is not an oxidation state: in a salt it's usually smaller, and in an alloy it also counts how the atoms share the space.", "Our own script averages the atoms' charges, and gives any maximum of the density on a bond between two like atoms of a non-metal or metalloid to those atoms.", "The remaining notes are on the crystal's structure and ground state.", "r²SCAN+rVV10 can choose the wrong magnetic order, or give one to a crystal that really has none."], "caution": "The crystal's structure or ground state is in some doubt; see the notes after the results.", "structure": {"cell": {"a": 5.749, "c": 20.003}, "sites": [["Cs", "4f", "1/3", "2/3", 0.0514], ["K", "2c", "1/3", "2/3", 0.25], ["K", "4e", 0, 0, 0.1592], ["Ni", "2d", "1/3", "2/3", 0.75], ["As", "4f", "1/3", "2/3", 0.6365]], "relaxed_in": "r²SCAN+rVV10", "starting_structure": "a calculated one, made by putting other elements into a structure from the Materials Project or the Crystallography Open Database and relaxing it with the learned potential PET-OMat"}, "values": {"mean_charges_e": {"Cs": 0.62, "K": 0.72, "Ni": -0.36, "As": -1.51}, "mean_basin_volumes_Å3": {"Cs": 43.8, "K": 24.7, "Ni": 27.8, "As": 48.4}}, "ground_state": {"method": "r²SCAN+rVV10", "program": "our DFT code", "energy_above_hull_meV_per_atom": 49, "magnetic_order": "antiferromagnetic", "kind_of_order_is_decided_in_this_method": false}, "notes_on_the_results": {"notes": ["The remaining notes are on the crystal's structure and ground state.", "The magnetic order is undecided, since the lowest states are too close to rank with confidence.", "A distortion to a lower symmetry strains the crystal by up to 0.2% and shifts atoms by up to 0.08 Å, which is averaged out in the structure that is given.", "Calculated moments can open a gap as narrow as this crystal's in one that is really a metal, as r²SCAN's do in TaSe₂, though a real gap may also be wider."]}, "run_times": {"this_property": ["Our DFT code, r²SCAN+rVV10 single point with Bader charges (32 atoms, 150 k-points, spin-polarised): 32 min on 16 vCPUs (Intel Xeon)."]}}